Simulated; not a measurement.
{"formula": "Y3Cu2Al7", "space_group": "R-3m", "property": "optical response and colour of a metal", "method": {"name": "r²SCAN", "program": "dft", "known_error": "In our tests on 21 metals, its reflectance near 633 nm missed the measured one by 4 percentage points in the median, but by 19 to 28 in copper, TiN and AuAl₂, and in an earlier test by 38 in VN."}, "notes": ["The spectrum is that of independent particles, without local fields or spin–orbit coupling. The free electrons' damping isn't calculated, but taken as 0.1 eV. The transitions between bands are smeared by 0.1 eV, and their lifetimes, which would smooth peaks and dips, are left out.", "A reflectance is a flat surface's at normal incidence, and the colour is that of its mirror reflection in daylight. They and ε are means over polarisations. The film is free-standing and has that mean ε, and the sunlight is AM1.5G. The sphere is far smaller than the wavelength, and a value for a range is a mean over photon energy.", "The lowest plasmon is taken as the first energy at which ε₁ rises through zero with an ε₂ under 2, or under 5 if that zero is sharp. The strongest peak of energy loss can lie far higher. Over 8 eV ε₁ often grazes zero, so the plasmon can be many eV wide, and another zero could have counted. Its energy hasn't been tested against measurement."], "structure": {"cell": {"a": 5.476, "c": 25.348}, "sites": [["Y", "3a", 0, 0, 0], ["Y", "6c", 0, 0, 0.1421], ["Cu", "6c", 0, 0, 0.3351], ["Al", "3b", 0, 0, 0.5], ["Al", "18h", 0.1639, 0.8361, 0.2552]], "relaxed_in": "r²SCAN", "starting_structure": "a calculated one from the Materials Project"}, "values": {"unscreened_plasma_energy_of_free_electrons_eV": 3.82, "least_unscreened_plasma_energy_over_polarisations_eV": 3.49, "polarisation_of_plasmon_and_onset": "across c", "lowest_plasmon_eV": 14.76, "interband_onset_eV": null, "reflectance_percent": {"450 nm": 59, "550 nm": 59, "633 nm": 59, "650 nm": 59}, "permittivity_at_633_nm": {"ε1": 1.7, "ε2": 30}, "interband_ε2": {"0.5 eV": 41, "0.75 eV": 24, "1 eV": 24, "1.25 eV": 28, "1.5 eV": 31, "2 eV": 29, "3 eV": 17, "5 eV": 7.3}, "colour_CIELAB": {"L*": 81, "a*": 0, "b*": 0, "C*": 0}, "sunlight_absorbed_by_an_opaque_piece_percent": 41, "daylight_through_a_10_nm_film_percent": 15, "width_of_hyperbolic_range_eV": 0.0, "absorption_of_a_small_sphere_in_water_um2_per_um3": {"400 to 700 nm": 11, "700 to 1350 nm": 4.0}, "mean_interband_ε2_from_800_to_2500_nm": 28}, "ground_state": {"method": "r²SCAN", "program": "dft", "energy_above_hull_meV_per_atom": 0, "magnetic_order": "none"}, "notes_on_the_results": {"notes": ["The free electrons' plasma energy is 3.82 eV (4.0 across c and 3.5 along c). The plasmon is given for light polarised across c, where the crystal conducts best. That polarisation's ε₁ first rises through zero at 0.89 eV, but with an ε₂ of 25 that is too damped to count as a plasmon. The lowest zero that is sharp, or has little loss, is the plasmon at 14.76 eV.", "Up to 8 eV, the mean ε₂ of the transitions between bands has a local peak of 33 at 1.7 eV. For light polarised across c, the ε₂ of the transitions between bands is already over 1 at 0.3 eV, the lowest energy that is looked at, so no onset is given. A clear window, in which it stays under 1 just above the plasmon, is looked for only where the plasmon lies under 5 eV.", "The absorption of a small sphere of it in water has no strong, clear peak between 0.5 and 5 eV, but rises to 69 μm² per μm³ by 5 eV. The sphere's plasmon needs ε₁ near −3.5 and a small ε₂.", "From 2.00 eV to 2.26 eV, ε₁ is negative for one polarisation and positive for another, and that is the widest of several such stretches. But to count as hyperbolic it has to be larger in size than ε₂ in both, and no such range is 0.05 eV wide. Within that stretch it comes nearest at 2.19 eV, where ε is −1.2 + 27i across c and 1.6 + 30i along c."]}, "run_times": {"this_property": ["r²SCAN single point with independent-particle optics (12 atoms, 256 k-points, 80 empty bands, k·p interpolation between the k-points): 24 min on 4 vCPUs (AMD EPYC)."]}}